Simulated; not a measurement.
{"formula": "CuGa", "space_group": "Pnma", "property": "relaxed structure and formation energy", "method": {"name": "r²SCAN", "program": "dft", "known_error": "On alloys and other crystals with few anions or none in our tests, it missed measured formation enthalpies by 0.05 eV per atom and volumes by 1.5% on average. Its competing phases and elements may have used any of our builds. Put on one zero, their energies agreed within 0.13 meV per atom in nine of ten, but about one magnetic run in fifty ended in another state."}, "notes": ["The hull is built from a list of measured and predicted phases of these elements, in the same method. Most of those were relaxed by a learned potential and then loosely by DFT, which in a few left the potential's cell as it was.", "In our tests the cohesive energies of 22 transition metals missed by 0.4 eV per atom on average, and a compound carries its elements' errors in proportion.", "The states at the Fermi level are averaged over about 0.1 eV.", "The formation energy is relative to fcc Cu and α-Ga."], "caution": "Some of these results are doubtful; see the notes after them.", "values": {"formation_energy_eV_per_atom": -0.05, "energy_above_hull_meV_per_atom": 66, "cohesive_energy_eV_per_atom": 3.42, "band_gap_eV": 0.0, "states_at_fermi_level_per_eV_per_atom": 0.22, "unenhanced_sommerfeld_coefficient_mJ_per_K2_per_mol_of_atoms": 0.51, "density_g_per_cm3": 7.89, "volume_Å3_per_atom": 14.02, "magnetic_order": "none", "dimensions_of_bonding": 3, "is_polar": false, "nearest_neighbours_Å": {"Cu–Ga": 2.5}, "neighbours": {"Cu": "6 Ga at 2.50 to 2.64 Å and 4 Cu (2 at 2.56 and 2 at 2.89 Å)", "Ga": "6 Cu at 2.50 to 2.64 Å and 4 Ga (2 at 2.75 and 2 at 2.89 Å)"}, "lowest_mixture_of_other_formulas": [{"formula": "Cu10Ga7", "space_group": "C2/m", "share_of_atoms": 0.654, "formation_energy_eV_per_atom": -0.121, "structure_is_by_analogy": true}, {"formula": "CuGa2", "space_group": "Fm-3m", "share_of_atoms": 0.346, "formation_energy_eV_per_atom": -0.099, "structure_is_by_analogy": true}], "energy_above_that_mixture_meV_per_atom": 63}, "structure": {"cell": {"a": 6.244, "b": 2.891, "c": 6.211}, "sites": [["Cu", "4c", 0.0082, 0.25, 0.1694], ["Ga", "4c", 0.1779, 0.25, 0.558]], "relaxed_in": "r²SCAN", "before_relaxation": {"source": "a calculated one from the Open Quantum Materials Database", "space_group": "P2_1/m", "cell": {"a": 6.237, "b": 2.943, "c": 6.329, "beta": 91.51}, "sites": [["Cu", "2e", 0.1689, 0.25, 0.0046], ["Cu", "2e", 0.3282, 0.25, 0.479], ["Ga", "2e", 0.5453, 0.25, 0.8209], ["Ga", "2e", 0.9294, 0.25, 0.3193]]}}, "notes_on_the_results": {"notes": ["DFT reaches this structure both by itself and after a learned potential has taken the relaxation's first steps. No distortion of lower symmetry was looked for, except any that an order of spins or orbitals brings, so the crystal may be unstable against one.", "The crystal's relaxation began in space group P2_1/m with 8 atoms in the primitive cell, and ended within 0.03 Å of the higher symmetry of space group Pnma.", "The crystal lies 66 meV per atom above another structure of this formula, one from our own calculations in space group C2/m. That structure has a formation energy of −0.116 eV per atom and 14.1 Å³ per atom, and is listed with 8 atoms in its primitive cell. On its own mesh of k-points, that structure's gap is zero in r²SCAN.", "The CuGa₂ in the mixture lies 21 meV per atom below a measured form, which is in space group P4/mmm (COD 1524302).", "No lower state came from starting with parallel spins.", "Its electrons could fill whole bands, but these overlap the next by at least 1.83 eV."]}, "run_times": {"relaxation_and_ground_state": ["The learned potential PET-MAD, first guess at the structure, which DFT may not use (8 atoms): 17 s on 4 vCPUs (Intel Xeon).", "r²SCAN single point, 5 runs (8 atoms): from 13 s to 21 s (both of those: 256 k-points, spin-polarised, light settings) on 4 vCPUs, summing to 91 s.", "r²SCAN single point (8 atoms, 768 k-points): 15 s on 16 vCPUs (Intel Xeon).", "r²SCAN relaxation, 2 runs (8 atoms): 17 s (324 k-points, 8 steps) and 66 s (768 k-points, 10 steps) on 16 vCPUs (Intel Xeon).", "r²SCAN relaxation (8 atoms, 126 k-points, 5 steps): 16 s on 4 vCPUs (Intel Xeon).", "r²SCAN single point with band energies (8 atoms, 400 k-points, bands at 496 k-points): 15 s on 16 vCPUs (Intel Xeon).", "Together these used 38 vCPU-minutes."]}}